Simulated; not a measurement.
{"formula": "La3(BO3)S3", "space_group": "P-1", "property": "band gap under pressure", "method": {"name": "r²SCAN, from cells of slightly less and more volume with the shape and atoms relaxed, at 0 K", "program": "dft", "known_error": "In our tests of r²SCAN on nine mostly stiff crystals without moments, the gap's dE/d ln V was on average 1.0 eV from the measured one and its dE/dP 7 meV per GPa, though a soft crystal's error per GPa can be many times that."}, "notes": ["The remaining notes are on the crystal's structure and ground state.", "The gap in r²SCAN is typically 20 to 30% too narrow, by our tests."], "values": {"gap_slope_with_pressure_meV_per_GPa": -18.6, "gap_slope_with_log_volume_eV": 1.59, "least_direct_gap_slope_with_log_volume_eV": 1.56, "hydrostatic_bulk_modulus_GPa": 85.5}, "structure": {"cell": {"a": 4.195, "b": 7.921, "c": 11.562, "alpha": 90.95, "beta": 91.5, "gamma": 90.68}, "sites": [["La", "2i", 0.2257, 0.2451, 0.0062], ["La", "2i", 0.2286, 0.6304, 0.6747], ["La", "2i", 0.268, 0.1387, 0.6471], ["B", "2i", 0.3913, 0.5578, 0.1508], ["O", "2i", 0.2653, 0.6209, 0.0496], ["O", "2i", 0.2832, 0.4056, 0.1918], ["O", "2i", 0.3349, 0.3671, 0.8019], ["S", "2i", 0.2323, 0.6289, 0.4161], ["S", "2i", 0.254, 0.9378, 0.8621], ["S", "2i", 0.2528, 0.1154, 0.3939]], "relaxed_in": "r²SCAN", "starting_structure": "a guess, made by putting other elements into another crystal's structure, and relaxing or resizing it with learned potentials"}, "ground_state": {"method": "r²SCAN", "program": "dft", "energy_above_hull_meV_per_atom": 0, "band_gap_eV": 1.99, "magnetic_order": "none"}, "notes_on_the_results": {"notes": ["With 2% less and more volume (steps of 0.02 in ln V), and the shape and atoms relaxed, the pressure changes by +1.79 and −1.63 GPa, which is a bulk modulus of 85.5 GPa. Each 1% of volume changes a by 0.35%, b by 0.35% and c by 0.31%, and the angles too.", "The r²SCAN gap changes by −33 meV when squeezed and by +30 meV when stretched, so dE/d ln V is 1.59 eV and dE/dP is −18.6 meV per GPa.", "The least direct gap changes by −33 meV when squeezed and by +30 meV when stretched, so its dE/d ln V is 1.56 eV and its dE/dP is −18.3 meV per GPa."]}, "run_times": {"this_property": ["r²SCAN relaxation in a fixed cell, 9 runs (20 atoms, 108 k-points): from 27 s (3 steps) to 59 s (6 steps) on 16 vCPUs (AMD EPYC), summing to 6.5 min.", "r²SCAN single point with band energies, 3 runs (20 atoms, 24 k-points, bands at 45 k-points): 12 to 16 s each on 16 vCPUs (AMD EPYC), summing to 40 s.", "Together these used 1.9 vCPU-hours."]}}